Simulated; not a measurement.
{"formula": "MoSe2", "space_group": "P6_3/mmc", "property": "band gap's change with temperature", "method": {"name": "the non-adiabatic theory of Allen, Heine and Cardona, with r²SCAN's electrons and harmonic phonons from displaced atoms in a supercell", "program": "VASP 6.6.1, with our DFT code for the Born charges, the electronic permittivity and the expansion's effect on the gap; UPET 0.3.1 for the learned potentials; phonopy 4.13.0 to test the phonons; and our own scripts for the force constants, the longest polar waves, Fröhlich's estimate and the expansion", "known_error": "In our tests on tetrahedral group IV, III–V and II–VI semiconductors, 12 slopes near 300 K were typically 12% off measurement, mostly too gentle, and 15 zero-point shifts 40% off (most against the values in Miglio et al., arXiv:2011.12765), mostly too large in size, but other crystals may err far more: in LiH the method missed nearly all of the gap's measured fall from 0 to 300 K."}, "notes": ["Each shift, and each change of the cell, is from the static crystal, whose atoms are at rest. A band edge's shift is positive upward in energy. The edges' wave vectors are the ground state's, and a real or warm crystal may order its valleys otherwise. Excitons, spin–orbit coupling and the phonons' anharmonicity are left out.", "The thermal expansion is by the quasi-harmonic approximation to first order, in the learned potential PET-OMAD, on a structure that the potential relaxed and DFT didn't. Its strains are put on the cell that is given, and DFT gives their effect on the gap.", "That expansion may be far off, as the learned potential that gives it has no dispersion, which layers, chains and molecules need.", "The phonons were calculated in one supercell, of 54 atoms and with one wave vector for its electrons, and interpolated to a mesh of 22×22×6, with a correction for longer polar waves.", "The vibrations are calculated without rVV10, in the cell that was relaxed with it.", "In our tests on layered HfS₂ and MoSe₂, the gap's fall from 0 to 300 K at a fixed lattice was a fifth and a half of the measured one (PMC9502516 and PMC8978178), and the expansion made both misses larger.", "Fröhlich's binding, αħω, is what the field of the polar phonons alone would give a carrier at its band edge, and is only for comparison. Its mass is the square of the mean of √m over directions and over the edge's bands, a polar phonon's energy from the edge.", "A band edge's k is in the reciprocal vectors of the cell that is given.", "The remaining notes are on the crystal's structure and ground state.", "A real form can lie above another if it is made at high pressure or temperature. DFT can also misrank two forms, as r²SCAN puts rutile above anatase, and hcp Co above bcc."], "caution": "Some of these results are doubtful; see the notes after them.", "structure": {"cell": {"a": 3.309, "c": 13.224}, "sites": [["Mo", "2b", 0, 0, 0.25], ["Se", "4f", "1/3", "2/3", 0.1248]], "relaxed_in": "r²SCAN+rVV10", "starting_structure": "a calculated one from the Materials Project"}, "values": {"slope_at_300_K_meV_per_K": null, "zero_point_shift_meV": null, "shift_at_300_K_meV": null, "change_from_0_to_300_K_meV": null, "band_gap_at_300_K_in_r²SCAN+rVV10_eV": null, "by_vibrations_at_a_fixed_lattice": {"slope_at_300_K_meV_per_K": -0.21, "zero_point_shift_meV": -35, "shift_at_300_K_meV": -76}, "valence_edge_at_a_fixed_lattice": {"at": "Γ", "slope_at_300_K_meV_per_K": 0.01, "zero_point_shift_meV": 5, "shift_at_300_K_meV": 7}, "conduction_edge_at_a_fixed_lattice": {"at": "a point near k = (0.19, 0.19, 0)", "slope_at_300_K_meV_per_K": -0.2, "zero_point_shift_meV": -30, "shift_at_300_K_meV": -69}, "frohlich_coupling": {"hole": 0.031, "electron": 0.025}, "frohlich_binding_meV": {"hole": 1, "electron": 1}, "frohlich_mass_m_e": {"hole": 0.96, "electron": 0.65}, "mean_electronic_permittivity": 12.8, "mean_static_permittivity": 13.1, "mean_polar_phonon_meV": 37, "mean_phonon_meV": 25, "rms_displacement_along_one_axis_pm": {"Se": {"0 K": 3.7, "300 K": 7.9}, "Mo": {"0 K": 3.2, "300 K": 7.1}}}, "measured": ["Measured: electronic permittivity 17.1 (2H, in the basal plane, infrared reflectivity).", "Measured: static permittivity 17.8 (2H, in the basal plane, infrared reflectivity)."], "ground_state": {"method": "r²SCAN+rVV10", "program": "our DFT code", "energy_above_hull_meV_per_atom": 6, "band_gap_eV": 1.06, "magnetic_order": "none"}, "notes_on_the_results": {"notes": ["The expansion changes the volume by +0.21% at 0 K and +0.67% at 300 K, by which temperature it has changed a by +0.25% and c by +0.17%.", "That would move the gap by −3 meV at 0 K and +2 meV at 300 K, with a slope of +0.012 meV/K.", "With that expansion the gap's shifts at 0 and 300 K would be −37 and −73 meV, with a slope of −0.199 meV/K. Those totals are too unsure to be among the values, and the shifts at a fixed lattice aren't those of a real crystal.", "Halving that mesh moves the shifts at 0 and 300 K by 2 and 1 meV, and the slope by 0.01 meV/K.", "In VASP's runs for the vibrations, the gap between the wave vectors of the ground state's edges is 1.07 eV before any shift.", "The modes that slide and bend the layers are therefore rough, and so is the slope, which they feed.", "The remaining notes are on the crystal's structure and ground state.", "The crystal lies 6 meV per atom above another structure of this formula, one from the Materials Project in space group R3m.", "At its size, the gap in r²SCAN+rVV10 is typically 20 to 40% too narrow, by our tests, and can be under half the real one."]}, "run_times": {"this_property": ["Our DFT code, r²SCAN single point (6 atoms, 128 k-points): 5 s on 4 vCPUs (AMD EPYC).", "Our DFT code, r²SCAN DFPT permittivity and Born charges with their ground state (6 atoms, 128 k-points, 128-point k-mesh for the density and further k-points of its own for the field's response): 27 s on 4 vCPUs (Intel Xeon 6975P-C).", "The learned potential PET-OMAD, relaxation, and quasi-harmonic phonons in supercells (6-atom unit cell): 70 s on 4 vCPUs (Intel Xeon).", "Our DFT code, r²SCAN+rVV10 single point, 4 runs (6 atoms, 363 k-points): 5 to 6 s each on 4 vCPUs (AMD EPYC), summing to 22 s.", "Our DFT code, r²SCAN+rVV10 single point with band energies, 8 runs (6 atoms, 98 k-points): from 5 s to 6 s (both of those: bands at 5 k-points) on 4 vCPUs (AMD EPYC), summing to 46 s."]}}